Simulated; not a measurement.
{"formula": "Nd2BiN", "space_group": "P4/nmm", "property": "orbital make-up of the electronic states", "method": {"name": "r²SCAN+rVV10, with Löwdin's projections of the states", "program": "our DFT code", "known_error": "In our tests on 61 crystals, our DFT code and VASP agreed within 0.05 eV on a centre and 1 point on a share nine times in ten, but another choice of orbitals often changes a share by 10 to 60% of itself, and typically moves a centre by 0.1 eV, or by 0.3 for an early metal's d and 0.7 for a metal's p."}, "notes": ["Our DFT code projects the states on free atoms' orbitals, made orthogonal by Löwdin's method, and our own script averages over energy, so counts and shares are approximate.", "A shell's centre is the mean energy of the middle 80% of its filled states, over all its element's atoms, and its marks are the means around their 10% and 90% points. Its count includes its share of the bonds, so a formally empty shell has one too.", "What a shell has below the lowest energy that is counted, as in the 2s bands of N, O and F, is left out, so its count can be short.", "Energies are from the Fermi level, and states are counted down to −12 eV, or −17 for Bi 6s. A shell may have gaps between its marks, so its centre is a mean and needn't be a level. Weight in a distant band can pull a mark far out, and the centre too.", "Densities of states are of both spins, and are converged to about 5%, except beside narrow peaks and in dips. Those at the Fermi level are averaged over about 0.1 eV, so beside a steep edge they take in its tail.", "The rest of the states lies in shells that aren't named, such as most elements' outer s, or in no orbital, as between the atoms. Most metals' empty p shells aren't projected on, so their neighbours' counts and shares take in part of that weight.", "The d shell of Nd is wide enough to take in part of the neighbours' states, so its weight in the filled states and at the Fermi level can be too high.", "These states are calculated without spin–orbit coupling, which would split Bi 6p.", "The remaining notes are on the crystal's structure and ground state.", "Nd is calculated as trivalent, with its 4f electrons held in the core, so their moment and levels are left out. Its PAW file is pslibrary's, regenerated with an added f projector that was set by agreement with VASP.", "The ground state's values with spin–orbit coupling are our DFT code's without it, plus the changes that VASP finds in r²SCAN, since our DFT code can't add it with our PAW files that hold 4f electrons in the core."], "caution": "The crystal's structure or ground state is in some doubt; see the notes after the results.", "values": {"filled_shells": {"Nd 5d": {"electrons_per_atom": 1.7, "centre_eV": -2.54, "lower_mark_eV": -5.3, "upper_mark_eV": -1.1}, "Bi 6s": {"electrons_per_atom": 1.7, "centre_eV": -10.48, "lower_mark_eV": -10.7, "upper_mark_eV": -10.2}, "Bi 6p": {"electrons_per_atom": 3.8, "centre_eV": -1.91, "lower_mark_eV": -3.2, "upper_mark_eV": -0.8}, "N 2p": {"electrons_per_atom": 4.0, "centre_eV": -2.77, "lower_mark_eV": -3.8, "upper_mark_eV": -1.4}}, "states_at_the_fermi_level_per_eV_per_atom": 0.12, "mean_states_per_eV_per_atom_in_ranges_from_the_fermi_level": {"−1.5 to 0 eV": 0.39, "−0.3 to 0 eV": 0.11, "0 to 0.3 eV": 0.094, "0 to 1.5 eV": 0.26}, "shares_at_the_fermi_level_percent": {"Bi 6p": 43, "Nd 5d": 38, "N 2p": 16, "the rest": 3}, "states_at_the_fermi_level_per_eV_per_atom_of_its_element": {"Nd 5d": 0.09, "Bi 6s": 0.001, "Bi 6p": 0.2, "N 2p": 0.078}}, "structure": {"origin_choice": 2, "cell": {"a": 4.705, "c": 9.347}, "sites": [["Nd", "2a", 0.75, 0.25, 0], ["Nd", "2c", 0.25, 0.25, 0.3262], ["Bi", "2c", 0.25, 0.25, 0.6942], ["N", "2c", 0.25, 0.25, 0.0826]], "relaxed_in": "r²SCAN+rVV10", "starting_structure": "a calculated one from the Materials Project"}, "ground_state": {"method": "r²SCAN+rVV10", "program": "our DFT code", "energy_above_hull_meV_per_atom": 10, "magnetic_order_without_4f_moments": "none"}, "notes_on_the_results": {"notes": ["Within 1.5 eV of the Fermi level the density of states, per eV and atom and averaged over about 0.1 eV, is highest (1.10) at the lower end of that range. Within 1.5 eV of the Fermi level it is lowest (0.092) at +0.15 eV.", "The remaining notes are on the crystal's structure and ground state.", "The ground state's bands, in r²SCAN+rVV10, touch or overlap only slightly, and that functional can close a real gap."]}, "run_times": {"this_property": ["Our DFT code, r²SCAN+rVV10 single point with density of states (8 atoms, 256 k-points, 1,372-point k-mesh for the density of states): 17 s on 16 vCPUs (AMD EPYC)."]}}